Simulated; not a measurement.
{"material": "amorphous Si₃₇Se₆₃", "nominal_atomic_percent": {"Se": 63.0, "Si": 37.0}, "how_its_cells_were_made": "A learned potential (a NEP) cooled 6 melts of about 100 atoms (starting temperature 1200 K) at 0.7 K/ps, under 0.3 GPa, and another, PET-MAD, annealed them. VASP, in r²SCAN+rVV10 without spin, then relaxed each glass's atoms and volume at 0 K. The melts were cooled under a load, which was chosen to bring six trial glasses near their measured densities. So fast a quench leaves more disorder than a real glass has, and the composition may really crystallise or unmix.", "cells": 6, "density": {"method": "The volume that VASP's r²SCAN+rVV10 gave after the learned potential's quench.", "known_error": "It was about 4% under the measured density in 32 chalcogenide glasses and films.", "g_per_cm3": 3.29}, "thermal_conductivity": {"method": "Calculated by the harmonic theory of Allen and Feldman, in r²SCAN+rVV10 without spin, by our plane-wave PAW DFT code. That relaxed each cell's atoms again at its volume, to 0.003 eV/Å, and found its force constants by perturbation theory, at 300 eV and Γ. They were interpolated to 4×4×4 wavevectors, with the long-ranged forces of the Born charges. Those forces are left out in cell 3, where the filled and empty levels at that k-point, which may be a defect's, lie within 0.5 eV, and the levels there are smeared by 0.05 eV. A mode's diffusivity sums its couplings to the others by the heat flux, and we gave that sum's delta function a Gaussian's standard deviation of 0.51 to 0.53 meV, which is four spacings of the lower half of the modes. The modes have Bose–Einstein statistics, and the structure is frozen at every temperature. Anharmonicity, the long free paths of sound waves, any electrons' heat and a film's interfaces are left out.", "known_error": "It usually reads low, and it failed its check on changes. For about 35 chalcogenide glasses and films at room temperature, it gave a median of about 0.75 of the measured value, and 0.6 to 1.15 for eight in ten. Most bulk selenides read about 0.7, as did Ge₂Sb₂Te₅, the best-measured film, while one laboratory's films and two Te-rich glasses mostly read high. It followed the changes among bulk Ge–Ga–Se glasses, but among like tellurides it did worse than assuming none. Other temperatures are unchecked, and many such glasses soften or crystallise below 600 K.", "numerical_tests": "In tests on about ten chalcogenide cells, another k-point moved the value at 300 K by up to 4%, and the recommended 500 eV by about 1% at most. Leaving out the Born charges' forces lowered it by 2 to 6%. VASP's force constants, with our own sum, gave 7% more in one cell. Twice the atoms moved GeSe₂'s by −1 ± 3%.", "at_300_k_w_per_m_k": 0.173, "its_standard_error_over_the_cells": 0.005, "by_cell_at_300_k_w_per_m_k": {"1": 0.167, "2": 0.181, "3": 0.148, "4": 0.175, "5": 0.177, "6": 0.186}, "thermal_diffusivity_at_300_k_mm2_per_s": 0.143, "by_temperature_w_per_m_k": {"100 K": 0.135, "150 K": 0.152, "200 K": 0.162, "250 K": 0.168, "300 K": 0.173, "400 K": 0.177, "500 K": 0.18, "600 K": 0.181}}, "minimum_thermal_conductivity": {"method": "Cahill and Pohl's formula, for comparison, with the speeds of sound from Voigt's averages of VASP's r²SCAN+rVV10 elastic constants. For those a learned potential proposed how the ions follow a strain.", "known_error": "It reads high. For about 35 chalcogenides, the value at 300 K was a median 1.3 times the measured one, and 1.1 to 2.1 for eight in ten. Such cells' Young's moduli average about 14% under the measured ones, so the speeds are probably a little low.", "longitudinal_and_transverse_speeds_km_per_s": [2.52, 1.45], "at_300_k_w_per_m_k": 0.3, "at_high_temperature_w_per_m_k": 0.31}, "thermodynamics": {"method": "Our harmonic sums over the same r²SCAN+rVV10 modes of our DFT code, at constant volume.", "known_error": "They weren't checked against measurements. They leave out anharmonicity, expansion, the glass transition and the configurational entropy.", "heat_capacity_j_per_g_k": {"100 K": 0.227, "150 K": 0.286, "200 K": 0.325, "250 K": 0.35, "300 K": 0.366, "400 K": 0.385, "500 K": 0.395, "600 K": 0.401}, "vibrational_entropy_at_300_k_j_per_k_and_mole_of_atoms": 33.6, "zero_point_energy_mev_per_atom": 40.7}, "vibrations": {"method": "Our sums over the same harmonic r²SCAN+rVV10 modes and Allen–Feldman diffusivities of our DFT code, with the cells pooled. A participation ratio is 1 where all atoms share a mode's energy equally.", "known_error": "They weren't checked against measurements. In four cells of various glasses, VASP's wavenumbers agreed within about 5 cm⁻¹ (root mean square). So small a cell describes the lowest band poorly, and overstates a localised mode's participation ratio.", "columns": ["per cent of the modes", "their mean diffusivity in mm²/s", "per cent of the conductivity at 300 K", "their mean participation ratio at Γ", "per cent of the infrared intensity at Γ, by the Born charges of cells 1, 2, 4, 5 and 6"], "by_wavenumber_per_cm": {"0 to 50": [11.4, 0.356, 31.9, 0.34, 0.2], "50 to 100": [18.9, 0.196, 29.0, 0.36, 0.8], "100 to 150": [18.0, 0.13, 17.9, 0.38, 1.3], "150 to 200": [7.4, 0.079, 4.4, 0.26, 1.1], "200 to 250": [8.5, 0.027, 1.6, 0.14, 3.3], "250 to 300": [2.5, 0.013, 0.2, 0.08, 6.4], "300 to 350": [4.9, 0.024, 0.8, 0.07, 15.7], "350 to 400": [7.4, 0.116, 5.2, 0.15, 42.0], "400 to 450": [8.7, 0.11, 5.4, 0.19, 16.8], "450 to 500": [9.7, 0.064, 3.3, 0.15, 10.9], "500 to 550": [2.4, 0.01, 0.1, 0.05, 1.5], "550 to 600": [0.1, 0.0, 0.0, 0.03, 0.0]}}, "dielectric_response": {"method": "Perturbation theory in r²SCAN+rVV10 by our DFT code, on one shifted k-point, with the ions' part from the harmonic modes at Γ. One soft mode can dominate that part in a cell, so these are medians over cells 1, 2, 4, 5 and 6.", "known_error": "These weren't checked against measurements, and defect levels in a quenched cell's gap can inflate them. In 99 chalcogenide cells the electronic constant was a median 6% above that of a method in VASP, and the static one 9%.", "electronic_dielectric_constant": 4.92, "static_dielectric_constant": 6.49, "mean_born_charges_e": {"Se": -1.17, "Si": 2.0}}, "run_times": ["r²SCAN+rVV10 relaxation, perturbation theory with a field and Allen–Feldman sums in our DFT code, 5 runs (100 atoms): 734 to 874 s each on 16 vCPUs (AMD EPYC).", "r²SCAN+rVV10 relaxation, perturbation theory and Allen–Feldman sums in our DFT code (100 atoms): 786 s on 16 vCPUs (AMD EPYC)."]}